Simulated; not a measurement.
{"formula": "Mn3O4", "space_group": "I4_1/a", "property": "infrared spectrum", "method": {"name": "r²SCAN+U (U = 1.7 eV on Mn), from the harmonic vibrations at Γ and the Born charges, with those charges from Berry phases, and with the electronic permittivity in HSE06", "program": "dft", "known_error": "In our tests of r²SCAN on 200 measured infrared and Raman lines of 41 crystals, half of the frequencies were within 1.6% and nine in ten within 7%, soft ones worst, but no intensity was compared with a measurement; none of those tests was on a magnet."}, "notes": ["In our tests HSE06's electronic permittivity was 5% below the measured one in MnO, and 7 to 25% below PBEsol+U's in four oxides.", "By symmetry, the optical modes are 3Ag + 4Bg + 4Eg, seen in Raman spectra alone; 6Au + 6Eu, seen in infrared spectra alone; and 6Bu, seen in neither.", "Only a few kinds of bond are examined in naming a mode's motion, so it may also stretch others.", "The magnetic order has less symmetry than the atoms, and the modes are averaged over its domains, so any splitting that it causes is left out.", "The lines are at their harmonic, transverse frequencies. Stability away from Γ wasn't calculated. Intensities are areas, averaged over directions and for a mole of the formula as it's written. A relative one has the largest as 100, and is null where symmetry forbids the line. Brackets give the direction of the field that is absorbed. Only the main shares of the kinetic energy are given.", "The remaining notes are on the crystal's structure and ground state.", "In our tests on oxides, the gap in r²SCAN with a U missed measured ones by 0.5 eV on average, and was about as often too wide as too narrow.", "r²SCAN+U can choose the wrong magnetic order, or give one to a crystal that really has none."], "caution": "The crystal's structure or ground state is in some doubt; see the notes after the results.", "values": {"infrared_active_lines": 12, "strongest_line_cm-1": 476, "its_intensity_km_per_mol": 1715, "total_intensity_km_per_mol": 4785, "highest_polar_longitudinal_frequency_cm-1": 695, "lines": [{"frequency_cm-1": 149, "symmetry": "Bu", "relative_intensity": null, "raman_active": false, "kinetic_energy": "Mn 86%"}, {"frequency_cm-1": 160, "symmetry": "Au (∥ c)", "relative_intensity": 1, "raman_active": false, "kinetic_energy": "Mn 81%, O 19%"}, {"frequency_cm-1": 163, "symmetry": "Eu (⊥ c)", "relative_intensity": 0, "raman_active": false, "kinetic_energy": "Mn 88%"}, {"frequency_cm-1": 177, "symmetry": "Eg", "relative_intensity": null, "raman_active": true, "kinetic_energy": "Mn 86%"}, {"frequency_cm-1": 189, "symmetry": "Bg", "relative_intensity": null, "raman_active": true, "kinetic_energy": "Mn 91%"}, {"frequency_cm-1": 191, "symmetry": "Eu (⊥ c)", "relative_intensity": 5, "raman_active": false, "kinetic_energy": "Mn 88%"}, {"frequency_cm-1": 218, "symmetry": "Au (∥ c)", "relative_intensity": 0, "raman_active": false, "kinetic_energy": "Mn 97%"}, {"frequency_cm-1": 231, "symmetry": "Bu", "relative_intensity": null, "raman_active": false, "kinetic_energy": "Mn 81%, O 19%"}, {"frequency_cm-1": 269, "symmetry": "Ag", "relative_intensity": null, "raman_active": true, "kinetic_energy": "O 100%"}, {"frequency_cm-1": 283, "symmetry": "Eu (⊥ c)", "relative_intensity": 39, "raman_active": false, "kinetic_energy": "O 59%, Mn 41%"}, {"frequency_cm-1": 301, "symmetry": "Eg", "relative_intensity": null, "raman_active": true, "kinetic_energy": "O 92%"}, {"frequency_cm-1": 312, "symmetry": "Bg", "relative_intensity": null, "raman_active": true, "kinetic_energy": "O 98%"}, {"frequency_cm-1": 320, "symmetry": "Au (∥ c)", "relative_intensity": 9, "raman_active": false, "kinetic_energy": "Mn 87%"}, {"frequency_cm-1": 339, "symmetry": "Bu", "relative_intensity": null, "raman_active": false, "kinetic_energy": "O 57%, Mn 43%"}, {"frequency_cm-1": 367, "symmetry": "Eu (⊥ c)", "relative_intensity": 12, "raman_active": false, "kinetic_energy": "Mn 63%, O 37%"}, {"frequency_cm-1": 370, "symmetry": "Ag", "relative_intensity": null, "raman_active": true, "kinetic_energy": "O 100%"}, {"frequency_cm-1": 392, "symmetry": "Au (∥ c)", "relative_intensity": 5, "raman_active": false, "kinetic_energy": "O 87%"}, {"frequency_cm-1": 438, "symmetry": "Bu", "relative_intensity": null, "raman_active": false, "kinetic_energy": "Mn 69%, O 31%"}, {"frequency_cm-1": 439, "symmetry": "Eg", "relative_intensity": null, "raman_active": true, "kinetic_energy": "O 95%", "motion": "stretches Mn–O"}, {"frequency_cm-1": 467, "symmetry": "Bg", "relative_intensity": null, "raman_active": true, "kinetic_energy": "O 94%", "motion": "stretches Mn–O"}, {"frequency_cm-1": 476, "symmetry": "Eu (⊥ c)", "relative_intensity": 100, "raman_active": false, "kinetic_energy": "O 75%, Mn 25%", "motion": "stretches Mn–O"}, {"frequency_cm-1": 505, "symmetry": "Au (∥ c)", "relative_intensity": 63, "raman_active": false, "kinetic_energy": "O 76%, Mn 24%", "motion": "stretches Mn–O"}, {"frequency_cm-1": 523, "symmetry": "Bu", "relative_intensity": null, "raman_active": false, "kinetic_energy": "O 89%", "motion": "stretches Mn–O"}, {"frequency_cm-1": 560, "symmetry": "Bg", "relative_intensity": null, "raman_active": true, "kinetic_energy": "O 100%"}, {"frequency_cm-1": 569, "symmetry": "Eu (⊥ c)", "relative_intensity": 19, "raman_active": false, "kinetic_energy": "O 76%, Mn 24%", "motion": "stretches Mn–O"}, {"frequency_cm-1": 569, "symmetry": "Eg", "relative_intensity": null, "raman_active": true, "kinetic_energy": "O 99%", "motion": "stretches Mn–O"}, {"frequency_cm-1": 570, "symmetry": "Au (∥ c)", "relative_intensity": 25, "raman_active": false, "kinetic_energy": "O 74%, Mn 26%", "motion": "stretches Mn–O"}, {"frequency_cm-1": 610, "symmetry": "Bu", "relative_intensity": null, "raman_active": false, "kinetic_energy": "O 90%", "motion": "stretches Mn–O"}, {"frequency_cm-1": 615, "symmetry": "Ag", "relative_intensity": null, "raman_active": true, "kinetic_energy": "O 100%", "motion": "stretches Mn–O"}]}, "structure": {"origin_choice": 2, "cell": {"a": 6.148, "c": 8.298}, "sites": [["Mn", "4a", 0, 0.25, 0.125], ["Mn", "8d", 0, 0, 0.5], ["O", "16f", 0.0338, 0.0192, 0.7317]], "relaxed_in": "r²SCAN+U (U = 1.7 eV on Mn)", "starting_structure": "a guess, made by putting other elements into another crystal's structure, and relaxing or resizing it with learned potentials"}, "ground_state": {"method": "r²SCAN+U", "program": "dft", "energy_above_hull_meV_per_atom": 13, "magnetic_order": "antiferromagnetic"}, "notes_on_the_results": {"notes": ["The Born charges, as means over directions and each element's atoms, are 2.82 for Mn and −2.11 for O. A line's dipole needn't follow from the mean Born charges, since their principal values run from 1.93 to 4.34 for Mn and from −2.60 to −1.61 for O.", "The remaining notes are on the crystal's structure and ground state.", "The crystal lies 13 meV per atom above another structure of this formula, a measured one (COD 9001963) in space group I4_1/amd.", "In its magnetic order, a distortion shifts atoms by up to 0.01 Å, which is averaged out in the structure that is given."]}, "run_times": {"this_property": ["r²SCAN+U finite-difference Γ-point phonons with their ground state (28 atoms, 60 k-points, spin-polarised): 36 min on 16 vCPUs (Intel Xeon).", "r²SCAN+U single point with Berry-phase polarisation, 85 runs (28 atoms, 75 k-points, spin-polarised): 17 s to 1.9 min each on 16 vCPUs, summing to 55 min.", "HSE06 single point (28 atoms, 18 k-points, spin-polarised): 5.5 min on 16 vCPUs (AMD EPYC).", "HSE06 DFPT permittivity and Born charges with their ground state (28 atoms, 18 k-points, further k-points of its own for the field's response, spin-polarised): 17 min on 32 vCPUs (Intel Xeon).", "Together these used 35 vCPU-hours."]}}